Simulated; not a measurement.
{"material": "amorphous W₅₂Ta₂₆Si₁₅P₇", "nominal_atomic_percent": {"P": 7.0, "Si": 15.0, "Ta": 26.0, "W": 52.0}, "how_its_cells_were_made": "The learned potential PET-MAD-S 1.6 cooled 6 melts of about 100 atoms (starting temperature 3300 to 3700 K) at 36 to 41 K/ps, with its pressure corrected to DFT's, to 45% of their starting temperature, and then to 300 K in a few ps. VASP, in r²SCAN at one k-point, without spin, then relaxed each glass's atoms and volume at 0 K. So fast a quench leaves more disorder than a real glass has, and the composition may really crystallise or unmix.", "cell": "Number 1 of 6. One cell's values scatter about the glass's.", "atoms_in_the_cell": {"P": 7, "Si": 15, "Ta": 25, "W": 51}, "structure": {"method": "A learned potential's quench, relaxed in r²SCAN by VASP.", "cubic_cell_side_angstrom": 11.626, "positions_angstrom": {"P": [[2.14, 2.06, 8.01], [10.27, 5.78, 9.77], [9.84, 9.59, 3.22], [4.18, 5.93, 6.11], [6.97, 7.41, 8.26], [5.66, 4.0, 9.26], [5.39, 8.22, 2.26]], "Si": [[10.26, 8.35, 7.74], [7.28, 8.48, 5.51], [8.04, 10.47, 10.19], [6.42, 0.22, 8.62], [11.17, 6.03, 5.74], [8.3, 7.15, 0.83], [11.39, 4.89, 1.45], [7.32, 11.07, 2.64], [3.09, 2.16, 0.87], [3.44, 10.62, 9.99], [3.69, 11.5, 4.44], [5.57, 2.18, 0.25], [2.53, 5.76, 9.07], [8.85, 1.65, 4.54], [8.18, 3.82, 7.31]], "Ta": [[1.1, 11.28, 9.01], [5.09, 8.16, 6.85], [8.06, 9.74, 7.72], [4.49, 6.13, 1.45], [0.58, 4.64, 3.83], [0.43, 4.56, 8.02], [1.05, 2.14, 10.35], [4.21, 8.92, 0.11], [4.79, 0.37, 2.04], [9.73, 3.66, 3.02], [2.0, 6.64, 6.66], [3.99, 1.61, 9.6], [9.6, 9.49, 0.76], [5.06, 6.63, 9.85], [10.16, 6.83, 2.74], [1.81, 3.4, 5.91], [2.44, 6.77, 11.28], [10.03, 0.42, 2.56], [7.35, 5.43, 2.46], [3.05, 9.3, 2.71], [7.25, 3.65, 4.72], [8.47, 5.98, 5.0], [7.52, 2.37, 10.04], [6.07, 1.22, 4.48], [8.11, 0.46, 0.46]], "W": [[0.89, 7.71, 4.4], [3.96, 1.48, 6.47], [2.45, 11.47, 0.4], [4.97, 3.46, 2.42], [9.88, 0.66, 9.49], [0.02, 10.35, 4.61], [6.87, 9.26, 0.51], [9.16, 4.87, 0.21], [1.6, 0.19, 2.83], [5.57, 11.48, 10.99], [1.58, 0.36, 5.99], [2.95, 8.41, 8.9], [10.57, 9.7, 9.72], [11.35, 0.0, 0.09], [0.44, 7.28, 9.1], [3.75, 4.13, 10.92], [6.33, 5.41, 7.06], [0.58, 2.34, 1.78], [2.99, 9.23, 5.5], [10.5, 11.0, 6.96], [9.85, 8.32, 5.37], [1.24, 9.24, 11.2], [1.39, 6.96, 2.0], [5.57, 9.8, 4.07], [5.91, 10.86, 6.36], [9.88, 3.38, 9.18], [9.49, 6.01, 7.54], [6.08, 2.48, 7.38], [3.79, 4.13, 7.8], [0.61, 4.72, 10.82], [8.46, 1.27, 7.08], [8.41, 10.82, 4.93], [10.08, 2.43, 0.17], [2.33, 4.42, 1.61], [10.21, 3.58, 5.95], [0.85, 9.24, 7.05], [11.42, 1.8, 7.49], [3.07, 5.66, 3.94], [6.31, 4.6, 11.61], [5.75, 9.36, 9.35], [7.75, 8.37, 3.0], [7.76, 5.34, 9.5], [10.97, 7.23, 0.08], [8.43, 7.91, 10.1], [4.66, 3.76, 5.17], [7.63, 2.76, 1.7], [0.4, 9.49, 2.03], [5.72, 6.64, 4.28], [2.86, 2.31, 3.75], [11.56, 1.77, 4.48], [3.51, 10.74, 7.53]]}}, "density": {"method": "The volume that VASP's r²SCAN gave after the learned potential's quench.", "known_error": "Against 31 measured amorphous metals it was 3% high on average, and its root-mean-square error in a change was 9%.", "g_per_cm3": 15.4}, "resistivity": {"method": "Calculated by the Kubo–Greenwood formula, in r²SCAN without spin, by our plane-wave PAW DFT code, at 500 eV on a shifted 3×3×3 mesh. The formula's delta function is broadened to a half-width of 0.1 eV at 1/e of its height. The conductivity is averaged over the axes. The structure is VASP's relaxed one, with no thermal motion, so the temperature enters only by the Fermi function. Spin–orbit coupling, localisation beyond the cell, and a real sample's impurities, voids and surfaces are left out.", "known_error": "It narrowly missed our bar on 93 measured amorphous metals with under 40% of Mn, Fe and Co. It was about 10% low on average, and the root-mean-square error of the logarithm was 26% (32% among films), against 53% for one constant. By a split made afterwards, the 71 that are based on transition metals give 21% against 28%, with 83% of clearly different pairs in the right order, where our bar is 85%. All ten that measure over 300 µΩ cm came out at 0.4 to 0.7 of that. Only one of the 93 held nitrogen, and none was a boride or phosphide of an early transition metal.", "cautions": ["Some of these results are doubtful; see the notes after them."], "at_300_k_microohm_cm": 182.0, "at_other_broadenings_microohm_cm": {"0.05 eV": 205.0, "0.2 eV": 175.0, "0.4 eV": 167.0}, "notes_on_the_results": {"cautions": ["In this cell, the program found no broadening at which the conductivity is level at 300 K.", "Among the checked alloys that were calculated at 100 to 200 µΩ cm, one constant did as well as this method (22%), so a small difference from another such alloy may not be real."]}}, "density_of_states": {"method": "Our sums over the same levels, in r²SCAN without spin, by our plane-wave PAW DFT code, each broadened by exp(−x²/s²) with s = 0.15 eV, and counting both spins.", "known_error": "It wasn't checked against measurements. A measured Sommerfeld coefficient is larger than the bare one, by the electrons' coupling to vibrations and spins.", "at_the_fermi_level_per_ev_and_atom": 0.52}, "run_times": ["r²SCAN ground state and Kubo–Greenwood sums in our DFT code (98 atoms): 220 s on 16 vCPUs (AMD EPYC)."]}